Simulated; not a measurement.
{"material": "RuAl", "space_group": "Pm-3m (221)", "method": "Plane-wave PAW DFT in our DFT code, on a perfect, fully ordered crystal, which may really be disordered, or stable only at another pressure or temperature. The main method, r²SCAN, relaxed it at 0 K within its space group, and searched its primitive cell for a lower electronic or magnetic state. Its Fermi surface is in r²SCAN, PBEsol, LAK (the meta-GGA of Lebeda, Aschebrock and Kümmel), HSE06 and r²SCAN with spin–orbit coupling, all from that structure and any moments, with no further search. Spin–orbit coupling is left out unless it's named. The interpolated bands were cut into sheets at a row of energies, for a thermal mean at 295 K, and Chambers's formula was summed over the electrons' semiclassical orbits on them, without magnetic breakdown. Except in any section on phonons, the scattering isn't calculated. Every state is assumed to have either the same mean free path λ or the same relaxation time, whose size then cancels from the weak-field Hall coefficient.", "definitions": "The Hall tensor R is that of E = (R B) × J, and is negative for electrons. Its mean is a third of its trace. The Hall density is 1/|eR|, from that mean, and counts the carriers only for a single round pocket. ρλ is the resistivity times an equal path, and its mean is that of the mean conductivity. The Hall mobility is the size of the mean R over the mean resistivity, so in an anisotropic metal it mixes directions. It's left out where the anisotropy is extreme, or puts it above the mobility for every choice of axes. The ballistic conductance is per area of the named plane. x lies along a, y in the plane of a and b, and z at right angles to both.", "tests": "Our tests, as shares of a Hall tensor's largest component (or of 0.5e-10 m³/C, if that is more), for assumed scattering: in the main method, finer meshes and sheets moved about 4,000 metals' tensors at 0 K by a median 0.3%, about one in 100 by over 10%, and the worst by 56%. Our own sum over the triangles stands in for the orbits where the usual sheets failed, where ρλ differs over tenfold between directions, or where the tensors at 0 and 295 K lie very far apart. In PBEsol, VASP with BoltzTraP2 repeated 131 cells of up to 8 atoms within a median 2.5% for equal paths and 5% for equal times, though a tenth were over about 20% off, and the worst 73%. The finer settings moved the mean transverse magnetoresistance at 100 T nm by a median 0.3% of itself and up to 20%, where it's over 0.001%. HSE06's k-mesh is twice as coarse as the others', and neither it nor the phonons' meshes were tested.", "lab_check": "Our Hall coefficients missed their lab check, which was fixed beforehand for equal paths. In 15 nonmagnetic compounds at room temperature, two of them silicides and none an aluminide, the main method's differed from the measured ones by a median 59%, with one sign wrong, and 5 of 14 elements' signs were wrong too. For equal times the compounds' differed by 57%, with no sign wrong. With the phonons' own scattering they differed by 39%, with no sign wrong, in the 14 that gave a value. Most of the measurements are of films or were read off figures, and three doubtful ones were left out. Other studies of three of our worst misses, which we looked for only afterwards, differ from those used by up to tenfold and lie nearer to ours, so these figures may overstate our errors up to twofold.", "series": ["Wiring metals, liners' compounds and the leading candidates: Hall coefficients", "The Al–Ru system: Hall coefficients", "Crystals in Pm-3m with 1 Al and 1 X in the primitive cell: Hall coefficients", "Crystals in Pm-3m with 1 Ru and 1 X in the primitive cell: Hall coefficients"], "doubts": ["Some of these results are doubtful; see the notes after them."], "with_the_phonons'_scattering": {"method": "The linearised Boltzmann equation was solved at 295 K, at each functional's own 0 K lattice and without spin–orbit coupling, with harmonic phonons and their couplings from density-functional perturbation theory. It leaves out thermal expansion, anharmonicity, defects and all other scattering. The mean free path is ρλ over the resistivity, averaged over three axes.", "by_method": {"r²SCAN": {"Hall_coefficient_1e-10_m3_C": 1.34, "resistivity_uohm_cm": 6.68, "mean_free_path_nm": 8.33, "Hall_mobility_cm2_V_s": 20.0, "cell_lengths_A": [2.983, 2.983, 2.983]}, "PBEsol": {"Hall_coefficient_1e-10_m3_C": 1.33, "resistivity_uohm_cm": 6.47, "mean_free_path_nm": 8.54, "Hall_mobility_cm2_V_s": 21.0, "cell_lengths_A": [2.976, 2.976, 2.976]}, "RPBE": {"Hall_coefficient_1e-10_m3_C": 1.4, "resistivity_uohm_cm": 7.26, "mean_free_path_nm": 7.86, "Hall_mobility_cm2_V_s": 19.0, "cell_lengths_A": [3.021, 3.021, 3.021]}}, "the_resistivity's_lab_check": "This method missed its lab check. At room temperature the main method differed from the measured phonon-limited resistivities of 10 compounds by a factor of 1.6 on average (7 too low). Studies of one compound can differ by 70%. It differed from 16 less certain values, most of which include defects' resistance, by a factor of 1.9 on average (15 too low)."}, "Hall_coefficient_at_295_K_for_assumed_scattering_1e-10_m3_C": {"r²SCAN": {"equal_mean_free_paths": 1.4, "equal_relaxation_times": 1.17}, "PBEsol": {"equal_mean_free_paths": 1.39, "equal_relaxation_times": 1.19}, "LAK": {"equal_mean_free_paths": 1.42, "equal_relaxation_times": 1.15}, "HSE06": {"equal_mean_free_paths": 1.58, "equal_relaxation_times": 1.17}, "r²SCAN with spin–orbit coupling": {"equal_mean_free_paths": 1.4, "equal_relaxation_times": 1.26}}, "its_mean_for_equal_paths": {"sign": "All 5 methods with a value have it positive, though they share that assumption.", "range_across_methods_1e-10_m3_C": 0.19, "as_percent_of_their_mean_size": 13.0}, "from_that_mean": {"r²SCAN": {"sign": "as of holes", "Hall_density_1e22_per_cm3": 4.45, "Hall_density_per_atom": 0.59, "Hall_mobility_for_each_nm_of_path_cm2_V_s": 2.52}, "PBEsol": {"sign": "as of holes", "Hall_density_1e22_per_cm3": 4.5, "Hall_density_per_atom": 0.597, "Hall_mobility_for_each_nm_of_path_cm2_V_s": 2.49}, "LAK": {"sign": "as of holes", "Hall_density_1e22_per_cm3": 4.4, "Hall_density_per_atom": 0.584, "Hall_mobility_for_each_nm_of_path_cm2_V_s": 2.54}, "HSE06": {"sign": "as of holes", "Hall_density_1e22_per_cm3": 3.94, "Hall_density_per_atom": 0.523, "Hall_mobility_for_each_nm_of_path_cm2_V_s": 2.73}, "r²SCAN with spin–orbit coupling": {"sign": "as of holes", "Hall_density_1e22_per_cm3": 4.45, "Hall_density_per_atom": 0.591, "Hall_mobility_for_each_nm_of_path_cm2_V_s": 2.45}}, "by_band_in_r²SCAN_for_equal_paths": {"about": "The bands near the Fermi level, upwards in energy, but for those with next to no part. Two that a screw axis sticks together on a face of the zone count as one.", "bands": [{"percent_of_the_conductivity": 9.5, "part_of_the_mean_Hall_coefficient_1e-10_m3_C": 0.239}, {"percent_of_the_conductivity": 25.4, "part_of_the_mean_Hall_coefficient_1e-10_m3_C": 0.412}, {"percent_of_the_conductivity": 65.1, "part_of_the_mean_Hall_coefficient_1e-10_m3_C": 0.752}]}, "magnetoresistance": {"about": "The rise of the resistivity in a field, in % and to no finer than 0.001, for equal paths. It depends only on the field times the path. A mean is over fields and currents along x, y and z. These values have no lab check.", "transverse_mean": {"r²SCAN": {"100 T nm": 0.44, "1000 T nm": 14.0}, "PBEsol": {"100 T nm": 0.4, "1000 T nm": 14.0}, "LAK": {"100 T nm": 0.51, "1000 T nm": 14.0}, "HSE06": {"100 T nm": 0.59, "1000 T nm": 13.0}, "r²SCAN with spin–orbit coupling": {"100 T nm": 0.31, "1000 T nm": 13.0}}, "longitudinal_mean": {"r²SCAN": {"100 T nm": 0.11, "1000 T nm": 2.3}, "PBEsol": {"100 T nm": 0.11, "1000 T nm": 2.3}, "LAK": {"100 T nm": 0.13, "1000 T nm": 2.4}, "HSE06": {"100 T nm": 0.17, "1000 T nm": 2.5}, "r²SCAN with spin–orbit coupling": {"100 T nm": 0.044, "1000 T nm": 1.6}}}, "Fermi_surface": {"r²SCAN": {"rho_lambda_1e-16_ohm_m2": 5.57, "mean_speed_1e5_m_s": 7.3, "ballistic_conductance_1e15_S_m2": {"(001)": 1.27, "(110)": 1.36, "(111)": 1.39}}, "PBEsol": {"rho_lambda_1e-16_ohm_m2": 5.56, "mean_speed_1e5_m_s": 6.96, "ballistic_conductance_1e15_S_m2": {"(001)": 1.27, "(110)": 1.37, "(111)": 1.39}}, "LAK": {"rho_lambda_1e-16_ohm_m2": 5.59, "mean_speed_1e5_m_s": 7.35, "ballistic_conductance_1e15_S_m2": {"(001)": 1.26, "(110)": 1.36, "(111)": 1.39}}, "HSE06": {"rho_lambda_1e-16_ohm_m2": 5.8, "mean_speed_1e5_m_s": 8.67, "ballistic_conductance_1e15_S_m2": {"(001)": 1.22, "(110)": 1.31, "(111)": 1.34}}, "r²SCAN with spin–orbit coupling": {"rho_lambda_1e-16_ohm_m2": 5.71, "mean_speed_1e5_m_s": 7.21, "ballistic_conductance_1e15_S_m2": {"(001)": 1.25, "(110)": 1.33, "(111)": 1.35}}}, "at_0_K": {"Hall_coefficient_1e-10_m3_C": {"r²SCAN": {"equal_mean_free_paths": 1.4, "equal_relaxation_times": 1.17}}, "largest_change_of_a_component_with_finer_meshes_and_sheets_in_r²SCAN": {"equal_mean_free_paths": {"1e-10_m3_C": 0.001, "percent_of_the_largest_component": 0.1}, "equal_relaxation_times": {"1e-10_m3_C": 0.001, "percent_of_the_largest_component": 0.0}}}, "second_code": {"method": "VASP 6.6.1's PBEsol bands on the same structure, interpolated by BoltzTraP2 and summed at 295 K by our own code. That interpolation converges slowly where bands cross, so its values on a coarser mesh are given too.", "Hall_coefficient_1e-10_m3_C_from_5456_distinct_k_points": {"equal_mean_free_paths": 1.39, "equal_relaxation_times": 1.18}, "Hall_coefficient_1e-10_m3_C_from_2300_distinct_k_points": {"equal_mean_free_paths": 1.39, "equal_relaxation_times": 1.19}, "largest_difference_from_dft's_PBEsol_as_percent_of_its_largest_component": {"equal_mean_free_paths": 0.1, "equal_relaxation_times": 0.4}}, "copper_calculated_likewise": {"Hall_coefficient_at_295_K_1e-10_m3_C": {"with_the_phonons'_scattering": {"r²SCAN": -0.399, "PBEsol": -0.389, "RPBE": -0.477}, "equal_mean_free_paths": {"r²SCAN": -0.357, "PBEsol": -0.358, "LAK": -0.35, "HSE06": -0.375}, "equal_relaxation_times": {"r²SCAN": -0.452, "PBEsol": -0.453, "LAK": -0.444, "HSE06": -0.472}}, "transverse_magnetoresistance_at_100_T_nm_percent": {"r²SCAN": 0.027, "PBEsol": 0.027, "LAK": 0.027, "HSE06": 0.028}}, "structure_in_r²SCAN": {"conventional_cell": {"lengths_A": [2.983, 2.983, 2.983], "angles_deg": [90.0, 90.0, 90.0]}, "primitive_vectors_A": [[2.983, 0.0, 0.0], [0.0, 2.983, 0.0], [0.0, 0.0, 2.983]], "fractional_sites": [["Ru", 0.0, 0.0, 0.0], ["Al", 0.5, 0.5, 0.5]]}, "notes_on_the_results": {"doubts": ["In HSE06 the program warned of a possible lower state, with a gap or unpaired spins, though true metals can get that warning too. None was searched for."]}, "run_times": ["r²SCAN relaxation of the crystal, with a search for lower electronic states, in our DFT code (2 atoms): 16 s on 16 vCPUs (AMD EPYC).", "r²SCAN Fermi sheets at 295 K, with their orbits in a magnetic field, in our DFT code (2 atoms): 50 s on 16 vCPUs (Intel Xeon).", "r²SCAN Fermi sheets at 0 K, with their orbits in a magnetic field, in our DFT code, 2 runs (2 atoms): 16 to 28 s each on 16 vCPUs (Intel Xeon).", "PBEsol Fermi sheets at 295 K, with their orbits in a magnetic field, in our DFT code (2 atoms): 145 s on 16 vCPUs (Intel Xeon).", "LAK Fermi sheets at 295 K, with their orbits in a magnetic field, in our DFT code (2 atoms): 112 s on 16 vCPUs (Intel Xeon).", "HSE06 Fermi sheets at 295 K, with their orbits in a magnetic field, in our DFT code (2 atoms): 136 s on 16 vCPUs (Intel Xeon).", "r²SCAN with spin–orbit coupling Fermi sheets at 295 K, with their orbits in a magnetic field, in our DFT code (2 atoms): 103 s on 16 vCPUs (Intel Xeon).", "r²SCAN phonons and their Hall coefficient, in our DFT code (2 atoms): 506 s on 32 vCPUs (Intel Xeon).", "PBEsol relaxation of the crystal, with a search for lower electronic states, in our DFT code (2 atoms): 10 s on 32 vCPUs (AMD EPYC).", "PBEsol phonons and their Hall coefficient, in our DFT code (2 atoms): 316 s on 32 vCPUs (Intel Xeon).", "RPBE relaxation of the crystal, with a search for lower electronic states, in our DFT code (2 atoms): 9 s on 32 vCPUs (AMD EPYC).", "RPBE phonons and their Hall coefficient, in our DFT code (2 atoms): 557 s on 32 vCPUs (Intel Xeon)."]}